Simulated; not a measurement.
{"formula": "Zn2SiO4", "space_group": "Pbca", "property": "Bader charges", "method": {"name": "r²SCAN, with Bader's analysis of the density", "program": "our DFT code", "known_error": "In our tests on over 100 crystals, our DFT code's and VASP's mean charges of an element differed by 0.01 e in the median, and by about 0.3 e at most, in perchlorates, where our DFT code's match a calculation with all the electrons."}, "notes": ["A Bader charge is not an oxidation state: in a salt it's usually smaller, and in an alloy it also counts how the atoms share the space.", "Our own script averages the atoms' charges, and gives any maximum of the density on a bond between two like atoms of a non-metal or metalloid to those atoms.", "The remaining notes are on the crystal's structure and ground state.", "The measured crystal that matches it was made under high pressure, and may be only metastable at normal pressure.", "A real form can lie above another if it is made at high pressure or temperature. DFT can also misrank two forms, as r²SCAN puts rutile above anatase, and hcp Co above bcc.", "The gap in r²SCAN is typically 20 to 30% too narrow, by our tests."], "caution": "The crystal's structure or ground state is in some doubt; see the notes after the results.", "structure": {"cell": {"a": 6.108, "b": 10.905, "c": 9.678}, "sites": [["Zn", "8c", 0.0563, 0.1594, 0.185], ["Zn", "8c", 0.1539, 0.5634, 0.9193], ["Si", "8c", 0.1371, 0.6246, 0.6196], ["O", "8c", 0.0758, 0.1359, 0.9814], ["O", "8c", 0.0971, 0.5132, 0.7301], ["O", "8c", 0.1495, 0.0987, 0.5231], ["O", "8c", 0.1686, 0.7511, 0.2148]], "relaxed_in": "r²SCAN", "starting_structure": "a measured one from the Crystallography Open Database"}, "values": {"mean_charges_e": {"Zn": 1.37, "Si": 3.31, "O": -1.51}, "mean_basin_volumes_Å3": {"Zn": 10.5, "Si": 2.8, "O": 14.2}}, "ground_state": {"method": "r²SCAN", "program": "our DFT code", "energy_above_hull_meV_per_atom": 45, "magnetic_order": "none"}, "notes_on_the_results": {"notes": ["The remaining notes are on the crystal's structure and ground state.", "The crystal lies 45 meV per atom above another structure of this formula, a measured one (COD 9007627) in space group R-3."]}, "run_times": {"this_property": ["Our DFT code, r²SCAN single point with Bader charges (56 atoms, 60 k-points): 45 s on 16 vCPUs (AMD EPYC)."]}}